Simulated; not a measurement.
{"material": "amorphous Ti₃₆Si₃₄Nb₃₀ oxide", "family": "optical oxide films and glasses", "design": {"base": "Nb", "second": "Si", "second_percent": 34, "third": "Ti", "third_percent": 36, "fourth": null, "fourth_percent": 0}, "nominal_atomic_percent": {"Nb": 9.52, "O": 68.25, "Si": 10.79, "Ti": 11.43}, "method": "One cell of this glass, which learned potentials quenched from the melt and DFT then relaxed. One cell's values scatter about the glass's. Springs kept the hot anions from pairing. So fast a quench leaves more disorder than a real glass has, and the composition may really crystallise or unmix. VASP then calculated the cells in r²SCAN+rVV10 at one k-point, without spin. A cell counts as relaxed if no force is over 0.15 eV/Å. A learned potential proposes how the ions follow a strain or a field, and directions in which it slides are pinned. That can leave one cell's modulus a fifth too high. The moduli are Voigt's averages, an upper bound. Neighbours are counted within 1.32 times the cation's usual distance to its three nearest anions, and their means are over the cations. The mean bond length averages each kind of bond's median. The formation energy is from the elements' crystals and molecules, whose runs had their own cutoff and k-meshes, with no correction. The electrons' responses are plain r²SCAN's. The spectrum is of independent electrons on a finer mesh, with the empty bands raised by HSE06's shift. Tauc's line is fitted where α is 30,000 to 200,000 per cm, and no gap is given where it ends well below the cells' lowest transitions. The index is at 633 nm, from ε∞ in a finite field, with that spectrum's dispersion.", "check_against_measurements": {"summary": "Against measurements on dense films and bulk glasses of oxides and oxynitrides, this method's mean error, and its root-mean-square error in a change, were: density 1% low and 5% (45 cases); Young's modulus 18% low and 21% (29 cases); index 1% high and 3% (34 cases); dielectric constant κ 3% low and 37% (76 cases); Tauc gap 13% low and 23% (31 cases, and 1 with no value). Over amorphous materials of all sorts, they were 1% high and 2% for 50 bond lengths, and 1% high and 13% for 53 coordination numbers. No formation energy or thermal conductivity was compared.", "properties": {"density": {"bar": "met", "least_change_taken_as_resolved": "12%"}, "Young's modulus": {"bar": "missed, with an error in a change of 21% (23% among films), against a bar of 11% and 64% for predicting no change", "least_change_taken_as_resolved": "26%"}, "refractive index": {"bar": "missed, with an error in a change of 4.1% among films, against a bar of 3.5% and 19% for predicting no change", "least_change_taken_as_resolved": "7%"}, "dielectric constant κ": {"bar": "missed, with an error in a change of 37% (45% among films), against a bar of 15% and 90% for predicting no change", "least_change_taken_as_resolved": "57%"}, "Tauc gap": {"bar": "missed, with an error in a change of 23%, against a bar of 9% and 39% for predicting no change", "least_change_taken_as_resolved": "26%"}, "mean bond length": {"bar": "missed, with an error in a change of 2.7% among films, against a bar of 2% and 22% for predicting no change", "least_change_taken_as_resolved": "4%"}, "mean coordination number": {"bar": "missed, with an error in a change of 13% (15% among films), against a bar of 10% and 69% for predicting no change", "least_change_taken_as_resolved": "17%"}}}, "atoms_in_the_cell": {"Nb": 10, "O": 71, "Si": 11, "Ti": 12}, "density_g_per_cm3": 3.339, "mean_coordination": 4.697, "mean_bond_length_angstrom": 1.815, "formation_energy_ev_per_atom": -2.975, "static_dielectric_constant": 13.068, "refractive_index": 1.941, "tauc_gap_ev": 4.24, "electronic_dielectric_constant": 3.603, "hse06_gap_between_levels_at_gamma_ev": 4.192, "failures": ["It gave no elastic constants. They came out unstable, which this method's noise can cause."], "structure_from_the_learned_potential": {"cubic_cell_side_angstrom": 11.346, "positions_angstrom": {"Nb": [[11.21, 11.276, 4.077], [7.983, 8.089, 7.153], [0.208, 1.06, 9.256], [7.388, 0.416, 1.187], [7.82, 4.102, 2.869], [9.546, 7.356, 10.33], [2.639, 0.878, 2.471], [0.5, 4.928, 0.605], [4.744, 3.951, 9.556], [1.674, 5.168, 8.599]], "O": [[6.644, 2.554, 1.818], [6.341, 0.145, 2.807], [1.771, 10.552, 4.023], [6.722, 7.524, 0.242], [2.169, 5.437, 3.693], [9.469, 0.891, 8.713], [5.235, 9.435, 1.253], [2.027, 6.197, 6.605], [9.489, 8.178, 0.46], [4.253, 3.951, 2.886], [6.821, 0.607, 10.832], [9.175, 9.491, 6.753], [4.49, 10.905, 7.776], [1.136, 4.338, 10.207], [11.058, 3.487, 1.36], [8.179, 8.218, 9.025], [3.721, 1.704, 1.177], [11.284, 10.547, 8.526], [4.97, 4.091, 0.055], [4.081, 10.87, 10.691], [2.489, 8.327, 5.41], [2.982, 10.533, 1.631], [4.737, 5.196, 6.437], [11.25, 0.019, 5.995], [7.723, 9.914, 1.152], [7.037, 11.185, 8.288], [0.715, 0.478, 2.121], [11.292, 1.374, 10.984], [0.386, 6.333, 1.953], [9.361, 6.683, 6.835], [2.055, 0.888, 9.143], [5.346, 8.613, 9.528], [4.685, 2.062, 9.409], [5.016, 7.142, 4.61], [11.081, 8.151, 9.503], [7.631, 7.038, 5.1], [9.604, 3.694, 6.434], [3.878, 0.999, 3.874], [2.152, 8.062, 2.941], [0.367, 7.054, 4.632], [2.119, 6.705, 9.363], [10.177, 9.989, 3.667], [10.323, 1.567, 3.446], [7.958, 5.897, 10.066], [6.652, 6.629, 7.731], [7.283, 2.267, 7.559], [3.234, 8.426, 11.198], [9.653, 3.71, 9.2], [6.62, 5.504, 3.18], [9.205, 4.978, 3.864], [8.528, 4.254, 1.169], [1.95, 2.7, 3.046], [6.161, 4.259, 8.438], [0.183, 2.497, 7.962], [6.011, 0.136, 5.757], [7.29, 4.604, 6.108], [7.479, 2.937, 10.247], [3.197, 4.08, 8.46], [11.326, 5.096, 7.736], [4.08, 7.687, 7.498], [2.225, 9.245, 8.844], [0.43, 8.373, 7.044], [10.351, 5.669, 10.95], [8.843, 0.862, 5.953], [4.767, 6.134, 9.751], [7.636, 2.753, 4.229], [6.443, 9.156, 6.774], [2.287, 4.591, 1.256], [6.811, 8.107, 2.845], [4.222, 9.652, 4.02], [9.098, 1.117, 1.132]], "Si": [[6.172, 5.206, 7.126], [10.465, 3.733, 7.833], [3.857, 9.747, 0.506], [2.678, 9.195, 4.001], [6.448, 6.984, 3.932], [1.242, 6.734, 3.256], [6.658, 8.684, 1.341], [2.642, 4.157, 2.794], [0.665, 9.052, 8.522], [1.187, 7.459, 5.984], [5.986, 10.672, 7.177]], "Ti": [[8.581, 4.291, 10.591], [8.804, 5.554, 5.573], [3.881, 6.796, 6.077], [6.297, 7.131, 9.812], [3.582, 8.006, 9.405], [9.797, 11.145, 7.057], [4.957, 3.023, 1.503], [7.676, 1.376, 9.117], [10.734, 1.688, 1.686], [5.235, 11.165, 4.15], [3.829, 0.434, 9.212], [8.123, 2.497, 5.986]]}}, "structure_relaxed_by_dft": {"cubic_cell_side_angstrom": 11.36, "positions_angstrom": {"Nb": [[11.24, 11.297, 4.112], [8.017, 8.113, 7.122], [0.19, 1.048, 9.311], [7.399, 0.485, 1.22], [7.825, 4.114, 2.866], [9.554, 7.394, 10.354], [2.626, 0.832, 2.475], [0.455, 4.949, 0.602], [4.904, 3.841, 9.597], [1.742, 5.141, 8.627]], "O": [[6.626, 2.544, 1.817], [6.279, 0.151, 2.792], [1.765, 10.528, 4.017], [6.872, 7.604, 0.18], [2.126, 5.393, 3.695], [9.467, 0.855, 8.747], [5.258, 9.4, 1.234], [2.036, 6.192, 6.633], [9.565, 8.249, 0.458], [4.201, 3.905, 2.898], [6.926, 0.675, 10.85], [9.192, 9.534, 6.735], [4.466, 10.882, 7.757], [1.106, 4.354, 10.222], [10.996, 3.54, 1.399], [8.217, 8.243, 8.99], [3.694, 1.678, 1.175], [11.304, 10.546, 8.568], [4.914, 4.109, 0.084], [4.104, 10.846, 10.692], [2.488, 8.326, 5.431], [2.991, 10.508, 1.626], [4.733, 5.217, 6.383], [11.33, 11.357, 6.035], [7.738, 9.995, 1.187], [7.002, 11.252, 8.303], [0.704, 0.435, 2.127], [11.281, 1.405, 11.032], [0.368, 6.351, 1.956], [9.39, 6.692, 6.835], [2.044, 0.87, 9.198], [5.36, 8.648, 9.519], [4.751, 1.969, 9.414], [5.054, 7.187, 4.616], [11.106, 8.13, 9.512], [7.674, 7.071, 5.088], [9.625, 3.723, 6.454], [3.839, 0.971, 3.899], [2.176, 8.029, 2.967], [0.37, 7.042, 4.651], [2.164, 6.683, 9.382], [10.134, 10.054, 3.739], [10.413, 1.613, 3.517], [7.962, 5.905, 10.012], [6.658, 6.669, 7.685], [7.323, 2.294, 7.537], [3.243, 8.409, 11.209], [9.563, 3.639, 9.203], [6.623, 5.51, 3.195], [9.224, 4.965, 3.842], [8.451, 4.284, 1.128], [1.888, 2.647, 3.03], [6.163, 4.285, 8.346], [0.143, 2.469, 8.003], [6.019, 0.171, 5.765], [7.314, 4.649, 6.061], [7.236, 3.068, 10.193], [3.312, 4.084, 8.589], [11.356, 5.071, 7.824], [4.093, 7.688, 7.511], [2.235, 9.235, 8.865], [0.435, 8.38, 7.058], [10.314, 5.692, 10.968], [8.922, 0.902, 5.957], [4.853, 6.16, 9.782], [7.641, 2.752, 4.21], [6.467, 9.194, 6.774], [2.226, 4.538, 1.255], [6.853, 8.104, 2.816], [4.227, 9.653, 4.032], [9.101, 1.212, 1.255]], "Si": [[6.176, 5.248, 7.069], [10.461, 3.728, 7.877], [3.877, 9.729, 0.504], [2.686, 9.181, 4.013], [6.483, 7.006, 3.925], [1.234, 6.717, 3.265], [6.718, 8.72, 1.322], [2.586, 4.108, 2.79], [0.672, 9.05, 8.542], [1.188, 7.448, 6.009], [5.979, 10.699, 7.174]], "Ti": [[8.49, 4.301, 10.574], [8.849, 5.567, 5.562], [3.9, 6.822, 6.068], [6.335, 7.169, 9.787], [3.616, 8.007, 9.42], [9.852, 11.169, 7.064], [4.926, 3.004, 1.507], [7.673, 1.406, 9.104], [10.782, 1.728, 1.743], [5.222, 11.178, 4.167], [3.813, 0.39, 9.211], [8.161, 2.517, 5.965]]}}, "run_times": ["melt and quench on the learned potential PET-MAD-S 1.6 (with VASP's single points, to correct its pressure), 6 runs (101 to 104 atoms): 5,578 to 11,162 s each on 4 vCPUs (AMD EPYC).", "r²SCAN+rVV10 relaxation in VASP, 6 runs (101 to 104 atoms): 428 to 1,501 s each on 16 vCPUs (AMD EPYC, Intel Xeon).", "r²SCAN response to a field in VASP, 4 runs (101 to 104 atoms): 1,386 to 4,418 s each on 16 vCPUs (AMD EPYC, Intel Xeon).", "r²SCAN+rVV10 force constants in VASP, 4 runs (101 to 104 atoms): 600 to 1,003 s each on 16 vCPUs (AMD EPYC, Intel Xeon).", "r²SCAN+rVV10 elastic constants in VASP, 5 runs (101 to 104 atoms): 943 to 1,771 s each on 16 vCPUs (AMD EPYC, Intel Xeon).", "HSE06 levels in VASP, 4 runs (101 to 104 atoms): 236 to 378 s each on 16 vCPUs (AMD EPYC, Intel Xeon).", "r²SCAN optical spectrum in VASP, 4 runs (101 to 104 atoms): 676 to 1,191 s each on 16 vCPUs (AMD EPYC, Intel Xeon).", "r²SCAN+rVV10 elastic constants in VASP, with no result: 983 s on 16 vCPUs (AMD EPYC).", "r²SCAN response to a field in VASP (again, by damped steps, as the Born charges had missed their sum rule) (104 atoms): 2,676 s on 16 vCPUs (Intel Xeon)."]}